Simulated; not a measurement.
{"step": "Si• + NH₃ → Si–NH₂ + H", "site": "a dangling bond on Si, backed by three Si", "place": "0.5 Å into the Si from interface 2, the lower (001) face of Si under Al₂O₃", "stack": "Al₂O₃ on Si(001)", "series": ["a molecule that passivates one dangling bond and frees an H atom (at H126, a dangling bond on Si, backed by three Si) in a stack of Al₂O₃ on Si(001), by the molecule", "the step X• + NH₃ → X–NH₂ + H (X is the site's own atom), at the dangling bonds in a stack of Al₂O₃ on Si(001)"], "model": "The clean cell has 255 atoms and is 10.9 × 10.9 Å in the plane. It repeats 17 Å of Si and 15 Å of amorphous Al₂O₃, with no vacuum. The cell is a periodic stack of 17 Å of Si(001), at its own r²SCAN lattice in the plane, and 15 Å of amorphous Al₂O₃, of about 3.2 g/cm³. The channel's two faces have 24 Si–O and 4 Si–H bonds, and 2 Si–Si between their own atoms. The film has just enough oxygen to close every shell. The learned potentials NEP89 and PET-MAD melted the film and cooled it over about 110 ps, with restraints that kept the faces' chosen bonds, the layers and a small dipole, and kept it from crystallising. It was chosen from several such quenches for a clean gap and a weak field in the channel, in r²SCAN. r²SCAN made and undid 12 defects in it, to let it settle, and relaxed its atoms and its period. A real interface has many local structures, and this is only one model. The disorder of so small a cell leaves a built-in field of about 0.7 V/nm in the film, in HSE06, which shifts its levels with depth.", "method": "Plane-wave PAW DFT in our DFT code, with waves that fade out about a cutoff of 510 eV and end at 561, the one k-point (¼, ¼, ¼) and 0.01 eV of Gaussian smearing. A model of springs sketched routes for this step, with its possible partners and the sides from which they meet. PET-MAD and another learned potential followed those, and proposed 8 routes. The meta-GGA r²SCAN took a single point at each one's top, and relaxed the ends of each, with all atoms free in a fixed lattice. It ran a climbing-image nudged elastic band of five inner images on 2 of them, and the one with about the lowest top is given, with a preference for the named bonds and for low ends. The screened hybrid HSE06 then relaxed that route's ends and band again. The values in the double range-separated hybrid HISS and the long-range corrected hybrid LC-ωPBE are single points on HSE06's structures. The values in r²SCAN+rVV10 and the GGA RPBE are single points on r²SCAN's structures. The periodic images of each stage's fitted dipole are removed by this study's own model of layered dielectrics. Every functional's start, top and end were solved with a search for lower electronic states. This is one step at one site of one model, and another mechanism can be lower. The energies have no vibrations, tunnelling or temperature.", "known_errors": "Against 10 measured activation energies of H₂'s reaction with dangling bonds and of the H's loss, with zero-point terms, HSE06 was 0.35 eV off on average (16% of their size). That missed our marks, but beat predicting no change between like cases. The others' mean misses were: HISS 0.36 eV (17%), r²SCAN 0.39 eV (18%). At the Si and Ge of a channel, its barriers counted from H₂ in the gas were on average 0.33 eV too low (21%), and its energies to free an H atom 0.48 eV too high (18%). Some of the measured barriers count from H₂ dissolved in the oxide, which could move that first error by 0.1 eV (6%) either way. Those are all in Si, SiGe, SiC or SiO₂, and no other material's, passivant's or step's energy was checked. In 162 cases drawn at random, a wider search from another seed found a top over 0.1 eV lower in r²SCAN for 11, by up to 1.05 eV (65% of its barrier). In 124 cases, VASP's r²SCAN barrier on the same structures differed by 0.01 eV on average (0.9%). A site alone was relaxed once from the clean stack's structure, with no search for lower forms. ", "notes": ["In HSE06 and r²SCAN the step between the relaxed ends differs from its name, as Si8–N256 is bonded at both ends.", "In HSE06 and r²SCAN the end lies under 0.03 eV below the top, and so is hardly a minimum.", "In r²SCAN another route's end, with the products placed otherwise, lies 0.87 eV under this one's, so the barrier from there is that much higher.", "In HSE06, HISS, r²SCAN, r²SCAN+rVV10 and RPBE the start has an electron in the stack's own bands, or on atoms further from the site. Its energy then may depend on this thin cell, so no barrier or reaction energy uses it.", "In LC-ωPBE the start has spin or a change of bonds elsewhere in the stack. Its energy then depends on this thin cell, so no barrier or reaction energy uses it.", "In RPBE the top's final energy lies 0.03 eV under an end's, which stands for it."], "conventions": "The reaction energy is the end's less the start's. Each is this route's own local minimum, with the reactants or the products side by side, and their lowest form can lie well under it. Atoms keep their numbers in the clean stack, but for added ones and the site's own H, which follow those, and z runs across the layers. Each near atom is given in one periodic image, so a bond may cross the cell's edge. An IAO charge is an atom's charge in our DFT code's intrinsic atomic orbitals.", "bonds_in_HSE06": {"broken": ["N256–H259"]}, "reverse_barrier_eV": {"HSE06": 0.0, "HISS": 0.03, "LC-ωPBE": 0.04, "r²SCAN": 0.01, "r²SCAN+rVV10": 0.01, "RPBE": 0.0}, "eV over the neutral dangling bond alone and NH₃ in the gas": {"top": {"HSE06": 0.81, "HISS": 0.85, "LC-ωPBE": 0.8, "r²SCAN": 0.54, "r²SCAN+rVV10": 0.28, "RPBE": 1.26}, "end": {"HSE06": 0.81, "HISS": 0.83, "LC-ωPBE": 0.76, "r²SCAN": 0.53, "r²SCAN+rVV10": 0.27, "RPBE": 1.26}}, "paths": {"HSE06": {"distance_along_it_angstrom": [0.0, 0.87, 1.61, 2.45, 3.16, 3.79, 3.91], "uncorrected_energy_eV": [0.0, 0.03, 0.07, 0.04, 0.11, 1.38, 1.38], "lengths_angstrom": {"N256–H259": [1.02, 1.02, 1.02, 1.02, 1.02, 1.43, 1.54]}}, "r²SCAN": {"distance_along_it_angstrom": [0.0, 0.73, 1.82, 2.41, 2.9, 3.52, 3.68], "uncorrected_energy_eV": [0.0, 0.02, 0.06, 0.05, 0.09, 1.26, 1.25], "lengths_angstrom": {"Si8–N256": [1.92, 1.92, 1.93, 1.93, 1.94, 1.81, 1.78], "N256–H259": [1.02, 1.02, 1.02, 1.02, 1.02, 1.44, 1.61]}}}, "hydrogen's_vibrations_in_r²SCAN": {"moving_atoms_with_all_others_held": ["H259"], "harmonic_modes_per_cm": {"start": [1047, 1163, 3321], "top": ["685i", 840, 872], "end": [690, 774, 871]}, "zero_point_energy_to_add_eV": {"barrier": {"H": -0.237, "D": -0.168}, "reverse_barrier": {"H": -0.039, "D": -0.027}, "reaction_energy": {"H": -0.198, "D": -0.14}}}, "electrons_in_HSE06": {"gap of Si, eV": 1.13, "start": {"iao_charges": {"N256": -0.67, "H257": 0.34, "H258": 0.35, "H259": 0.33, "Si8": 0.27}, "hirshfeld_spins": {"Si1": 0.05, "Si16": 0.03, "Si8": 0.02, "Si19": 0.02}}, "top": {"iao_charges": {"N256": -0.73, "H257": 0.31, "H258": 0.33, "H259": 0.04, "Si8": 0.35}, "hirshfeld_spins": {"H259": 0.3, "N256": 0.19, "Al136": 0.17, "Si8": 0.05}, "localised orbitals over the valence edge of Si": [{"eV": 0.55, "spin": "up", "filling": 1.0, "largest_shares": {"H259": 0.39, "N256": 0.18, "Al136": 0.07}}]}, "end": {"iao_charges": {"N256": -0.75, "H257": 0.31, "H258": 0.33, "H259": 0.02, "Si8": 0.37}, "hirshfeld_spins": {"H259": 0.34, "N256": 0.21, "Al136": 0.17}, "localised orbitals over the valence edge of Si": [{"eV": 0.01, "spin": "up", "filling": 1.0, "largest_shares": {"H259": 0.38, "N256": 0.2}}]}}, "ends_in_HSE06": {"start": [{"atom": "N256", "bonds_angstrom": {"H259": 1.018, "H257": 1.029, "H258": 1.032, "Si8": 1.908}, "bond_angles_degrees": [102.1, 108.1, 109.0, 110.1, 111.8, 115.2]}, {"atom": "H257", "bonds_angstrom": {"N256": 1.029}}, {"atom": "H258", "bonds_angstrom": {"N256": 1.032}}, {"atom": "H259", "bonds_angstrom": {"N256": 1.018}}, {"atom": "Si8", "bonds_angstrom": {"N256": 1.908, "Si16": 2.32, "Si15": 2.331, "Si5": 2.405}, "bond_angles_degrees": [105.3, 105.9, 107.6, 110.3, 111.4, 116.3]}], "end": [{"atom": "N256", "bonds_angstrom": {"H257": 1.015, "H258": 1.02, "Si8": 1.789}, "bond_angles_degrees": [108.0, 111.4, 113.7]}, {"atom": "H257", "bonds_angstrom": {"N256": 1.015}}, {"atom": "H258", "bonds_angstrom": {"N256": 1.02}}, {"atom": "H259", "bonds_angstrom": {}}, {"atom": "Si8", "bonds_angstrom": {"N256": 1.789, "Si15": 2.341, "Si16": 2.348, "Si5": 2.402}, "bond_angles_degrees": [106.2, 106.5, 108.0, 111.0, 111.0, 113.8]}]}, "near_atoms_in_HSE06_angstrom": {"start": {"H259": [0.17, 0.75, 0.29], "N256": [0.87, 0.74, 1.03], "H257": [1.7, 1.23, 0.68], "H258": [1.22, -0.22, 1.15], "Al136": [0.01, -1.15, -1.98], "O246": [-0.35, 0.57, -2.37], "O184": [1.84, -0.84, -1.59], "O222": [0.35, -2.48, -0.82], "Si8": [0.17, 1.38, 2.68], "O195": [-1.95, -1.2, -1.86], "O125": [-2.06, -2.12, 0.93], "Al255": [2.21, -2.32, -0.5], "O121": [2.59, -1.67, 1.08], "Al150": [3.02, 0.44, -1.66], "Al218": [0.6, 2.04, -2.78], "Al229": [-2.6, -2.33, -0.68], "O215": [-0.56, 3.16, -1.88], "O123": [-1.82, 3.09, 0.73], "Si15": [-0.8, -0.46, 3.73], "O223": [2.31, 2.01, -2.22], "O203": [3.58, 0.99, -0.15], "Al160": [-2.16, 3.02, -0.98], "Si5": [-1.56, 3.02, 2.33], "Si3": [3.49, -2.11, 2.37], "Si16": [1.97, 2.35, 3.78], "Al163": [4.61, 2.25, 0.29], "O119": [3.69, 3.65, 0.96], "Si23": [-2.07, 0.88, 5.21], "Si22": [0.62, 3.64, 5.19]}, "top, those over 0.1 Å from the start": {"H259": [0.0, 0.0, 0.0], "N256": [0.64, 0.97, 0.83], "H257": [0.55, 1.8, 0.24], "H258": [1.61, 0.65, 0.76], "Al136": [0.0, -1.06, -1.83], "O246": [-0.38, 0.59, -2.53], "Si8": [0.14, 1.36, 2.52], "O203": [3.68, 0.92, -0.18]}, "end, those over 0.1 Å from the start": {"H259": [-0.06, -0.06, -0.06], "N256": [0.65, 0.97, 0.84], "H257": [0.59, 1.78, 0.24], "H258": [1.6, 0.61, 0.78], "Al136": [0.0, -1.06, -1.84], "O246": [-0.38, 0.59, -2.53], "Si8": [0.14, 1.36, 2.52], "O203": [3.7, 0.92, -0.19]}}, "other_routes_in_r²SCAN": ["Its end relaxed to quite another structure.", "Its top lies 0.31 eV over the given one's, and in it Si8–N256 doesn't change as named."], "run_times": ["r²SCAN relaxation in our DFT code (255 atoms): 63 s on 16 vCPUs (AMD EPYC).", "r²SCAN single point with a search for lower states in our DFT code, 2 runs (254 to 255 atoms): 123 to 225 s each on 16 vCPUs (AMD EPYC, Intel Xeon).", "sketches of the reaction's routes from a model of springs: 5 s on 2 vCPUs (AMD EPYC).", "searches for saddles and their ends with a learned potential, and not DFT (258 atoms): 168 s on one shared H100.", "r²SCAN single point in our DFT code, 8 runs (258 atoms): 52 to 221 s each on 16 vCPUs (AMD EPYC, Intel Xeon, Intel Xeon Platinum 8124M).", "r²SCAN relaxation of a reaction's end in our DFT code, 16 runs (254 to 258 atoms): 150 to 1,968 s each on 16 vCPUs (AMD EPYC, Intel Xeon, Intel Xeon 6975P-C).", "search of the reaction's routes with the learned potential PET-MAD (258 atoms): 933 s on 16 vCPUs (Intel Xeon).", "r²SCAN relaxation of a reaction's end in our DFT code (258 atoms): 18 s on one H100.", "r²SCAN elastic band in our DFT code, 2 runs (258 atoms): 86 to 110 s each on one H100.", "r²SCAN single point with a search for lower states in our DFT code, 3 runs (258 atoms): 13 to 14 s each on one H100.", "HSE06 relaxation in our DFT code (255 atoms): 289 s on 16 vCPUs (AMD EPYC).", "HSE06 single point with a search for lower states in our DFT code (255 atoms): 433 s on 32 vCPUs (AMD EPYC).", "HSE06 relaxation of a reaction's end in our DFT code, 2 runs (258 atoms): 22 to 25 s each on one H100.", "HSE06 elastic band in our DFT code (258 atoms): 251 s on one H100.", "HSE06 single point with a search for lower states in our DFT code, 3 runs (258 atoms): 36 to 43 s each on one H100.", "HSE06 relaxation of a reaction's end in our DFT code (254 atoms): 18 s on one H200.", "HSE06 single point with a search for lower states in our DFT code (254 atoms): 29 s on one H200.", "HISS single point with a search for lower states in our DFT code, 3 runs (258 atoms): 47 to 53 s each on one H100.", "HISS single point with a search for lower states in our DFT code (255 atoms): 512 s on 32 vCPUs (AMD EPYC).", "HISS single point with a search for lower states in our DFT code (254 atoms): 68 s on one H200.", "RPBE single point with a search for lower states in our DFT code, 3 runs (258 atoms): 12 s each on one H100.", "RPBE single point with a search for lower states in our DFT code, 2 runs (254 to 255 atoms): 131 to 220 s each on 16 vCPUs (AMD EPYC, Intel Xeon).", "r²SCAN+rVV10 single point with a search for lower states in our DFT code, 3 runs (258 atoms): 13 to 14 s each on one H100.", "r²SCAN+rVV10 single point with a search for lower states in our DFT code, 2 runs (254 to 255 atoms): 202 to 207 s each on 16 vCPUs (Intel Xeon).", "LC-ωPBE single point with a search for lower states in our DFT code, 3 runs (258 atoms): 72 to 140 s each on one H100.", "LC-ωPBE single point with a search for lower states in our DFT code, 2 runs (254 to 255 atoms): 66 to 68 s each on one H200.", "r²SCAN displacements of hydrogen in our DFT code, 3 runs (258 atoms): 469 to 541 s each on 16 vCPUs (AMD EPYC 9755)."]}